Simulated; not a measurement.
{"material": "amorphous SiO₂/largely crystalline HfO₂ with an oxide layer of 50% Tb and 50% Ti", "family": "dipole layers between amorphous silica and largely crystalline hafnia", "design": {"dopant": "Tb", "codopant": "Ti", "share": 50}, "added_cations_1e14_per_cm2": {"Tb": 3.63, "Ti": 3.63}, "method": "Learned potentials made this structure. NEP89 quenched the two films, and PET-MAD relaxed them, and then, with every mass set to 25 u, melted the middle of the stack at 5000 K, held it at 3200 K for 4.5 ps, cooled it to 1400 K in 9 ps and then to 100 K, and relaxed it. r²SCAN in our DFT code at 500 eV (PAW, Γ point, dipole correction) then relaxed it for up to 12 steps, towards 0.12 eV/Å. Atoms tagged 0 stayed where the potentials put them, and those tagged 2 moved as one body. The undoped stacks' and crystalline oxides' values were calculated beforehand in our DFT code, with the same PAW files. A threshold shift is the vacuum step of a blank, which is the same stack with a layer of HfO₂, less this stack's. The learned potential is poor for open 4f shells, so it melted Y in place of Tb, and only the DFT relaxation tells the two apart. There Tb is trivalent, with its 4f electrons held in the core, so their levels are left out of the gap.", "check_against_measurements": "This method missed its check: for six elements, differences between mean shifts were 0.32 V off, where 0.25 was allowed and predicting no change gives 0.44. That supports a large change's direction, and not its size. The other quantities are unchecked. No measured shift was compared for Tb. Measured with Ti alone, in other stacks: about +0.25 V for 1 nm of its oxide (Maeng et al., Applied Physics Letters 96, 082905, 2010).", "limits": "There is no silicon channel, gate metal or fixed charge, and the layer was put at the interface by hand. The potentials have no explicit long-range electrostatics. PET-MAD's energies favour large dipoles more than r²SCAN's do, so it probably exaggerates differences between layers. The slab's free faces can set its gap. The melt's height is fixed by an assumed volume for each oxide, which the added thickness mostly repeats.", "note": "This is one small glass. Its step scatters from glass to glass by 0.6 to 1.2 V, depending on the layer, so only the mean of many is a prediction. A state's shares are as our DFT code divides it among the atoms, and another division would give other shares.", "caution": "Some of these results are doubtful; see the notes after them.", "zero_of_the_shifts": "The blank only adds HfO₂ to HfO₂, which should shift nothing, yet its vacuum step lies 0.26 ± 0.05 V from that of the stack with no layer, for an unknown cause. So the zero of these shifts is unsure by about that much, and those from the blank were mostly more negative than the measured ones. This layer's mean shift is negative from the blank and positive from the stack with no layer, so the calculation doesn't show which way it moves a threshold.", "threshold_shift_of_all_cells_V": {"mean": -0.234, "standard_error": 0.068, "cells": 128, "mean_from_the_stack_with_no_layer": 0.031}, "r2SCAN": {"vacuum_step_hafnia_less_silica_eV": -1.398, "slab_gap_eV": 2.943, "highest_filled_state_shares": {"O": 0.95, "Si": 0.0, "Hf": 0.05, "Ti": 0.0, "Tb": 0.0}, "lowest_empty_state_shares": {"O": 0.19, "Si": 0.01, "Hf": 0.01, "Ti": 0.79, "Tb": 0.0}, "threshold_shift_V": 0.371, "largest_force_left_eV_per_angstrom": 0.083, "dopants": {"Tb": {"effective_coordination_number": 5.23, "oxygen_bond_angstrom": 2.281, "share_of_its_oxygens_on_Si": 0.71, "share_of_its_oxygens_on_Hf": 0.35}, "Ti": {"effective_coordination_number": 4.21, "oxygen_bond_angstrom": 1.859, "share_of_its_oxygens_on_Si": 0.36, "share_of_its_oxygens_on_Hf": 0.5}}, "Si_O_Si_bridges": 39, "oxygens_on_one_Si": 18, "O_O_bonds": 0}, "structure_from_the_learned_potentials": {"cell_angstrom": [10.5, 10.5, 29.0], "elements": "O Si O Si O O O O O O Si O Si O O O O Si O Si O O O Si O O Si O O O O Si Si Si O O Si O Si O O O O O O O Si Si Si O Si O Si Si O Si O O O O Si O Si Si O O O O O O Si O O Hf O O O O O O O Hf O O Hf O O Hf Hf Hf Hf O O O O O Hf O O O O O Hf O Hf Hf Hf O Hf O Hf Hf O O O Hf O Hf Hf O O O O Hf O O O O O O Hf O O Hf O O Hf O O Hf Hf O O O Ti O O O O O Tb Ti Ti O O O Tb O Tb O Ti O O O O Tb", "tags": "1000110001011011010110111001100111110001110011100010011110000100000001001121121222111222111222112121122121211221121121122122122221122211211222111111111111111111111111", "positions_angstrom": [[1.349, 3.444, 9.965], [8.499, 0.38, 6.435], [6.005, 5.307, 8.027], [9.253, 5.872, 6.97], [5.495, 1.909, 11.811], [6.78, 3.398, 10.003], [2.183, 1.842, 8.215], [8.112, 10.235, 7.878], [0.698, 2.908, 6.295], [6.667, 8.633, 8.859], [9.8, 2.844, 7.142], [7.574, 6.602, 10.476], [0.998, 1.997, 9.311], [5.594, 0.103, 7.408], [2.845, 2.394, 11.86], [6.993, 9.601, 12.33], [1.512, 9.627, 7.884], [4.858, 6.846, 13.578], [10.091, 1.973, 8.478], [7.942, 7.671, 9.341], [2.8, 4.945, 11.699], [7.318, 10.379, 5.423], [6.91, 0.5, 10.05], [4.365, 5.131, 11.315], [6.384, 7.382, 13.8], [7.854, 5.862, 6.137], [1.434, 7.113, 6.12], [0.344, 8.96, 16.233], [2.792, 8.316, 9.827], [1.994, 0.681, 5.855], [9.397, 4.352, 7.508], [9.579, 8.21, 15.604], [0.92, 2.328, 14.493], [1.848, 3.654, 11.48], [9.891, 6.567, 15.577], [4.518, 6.66, 11.952], [5.011, 2.874, 6.22], [5.503, 6.865, 5.919], [4.252, 7.87, 5.927], [9.118, 0.551, 11.661], [3.963, 10.354, 12.101], [0.924, 0.941, 10.526], [9.069, 6.907, 8.233], [4.816, 9.271, 5.211], [8.656, 8.852, 10.413], [5.564, 4.416, 12.153], [6.479, 3.175, 11.593], [2.5, 8.381, 8.276], [2.096, 2.129, 6.611], [8.59, 2.023, 6.412], [0.224, 0.429, 11.924], [5.71, 4.23, 5.638], [5.738, 3.947, 8.903], [4.045, 1.45, 12.382], [7.873, 3.033, 12.368], [7.886, 10.169, 11.105], [0.466, 3.999, 12.249], [1.685, 7.072, 7.74], [0.053, 6.23, 6.002], [9.991, 10.393, 6.129], [1.025, 9.971, 6.354], [4.48, 4.536, 9.81], [6.66, 10.376, 8.59], [6.28, 5.552, 6.426], [3.852, 8.416, 7.394], [5.303, 1.534, 5.338], [3.381, 3.003, 6.186], [5.571, 2.79, 7.764], [1.128, 8.597, 5.525], [0.499, 1.489, 13.164], [5.718, 0.02, 5.785], [2.946, 6.941, 5.435], [0.961, 5.287, 20.125], [7.941, 9.345, 18.444], [6.371, 9.171, 21.969], [5.938, 8.342, 18.843], [4.22, 1.381, 14.003], [6.368, 3.925, 21.97], [1.257, 4.378, 16.606], [8.121, 3.598, 23.781], [8.121, 8.85, 23.782], [4.619, 5.039, 22.264], [10.118, 3.354, 14.748], [1.207, 0.036, 19.923], [9.8, 1.358, 19.651], [9.87, 9.173, 21.965], [1.127, 1.156, 23.729], [8.119, 10.288, 22.255], [0.954, 3.979, 18.649], [2.87, 1.55, 19.708], [8.064, 4.003, 18.402], [9.873, 1.198, 21.774], [4.621, 1.156, 23.728], [2.867, 3.926, 21.971], [2.931, 8.509, 17.535], [0.536, 8.009, 18.971], [4.621, 10.286, 22.256], [1.409, 1.326, 15.661], [1.118, 3.596, 23.789], [3.92, 8.172, 13.857], [6.344, 2.981, 18.129], [6.37, 6.449, 21.779], [2.869, 7.702, 23.36], [8.092, 5.255, 20.07], [2.869, 2.45, 23.356], [3.414, 1.577, 15.886], [9.87, 2.452, 23.357], [5.23, 7.973, 16.352], [1.114, 9.565, 17.997], [1.116, 8.85, 23.783], [1.12, 5.037, 22.263], [9.944, 6.625, 19.707], [4.713, 0.027, 16.031], [2.872, 1.203, 21.768], [8.065, 0.019, 20.151], [4.675, 4.133, 18.408], [4.616, 3.596, 23.784], [6.427, 6.624, 19.707], [4.675, 9.665, 17.904], [9.873, 3.922, 21.97], [8.113, 1.16, 23.726], [4.66, 2.605, 19.918], [1.126, 6.409, 23.732], [1.119, 10.289, 22.255], [6.507, 0.229, 18.025], [2.874, 6.452, 21.776], [2.868, 9.177, 21.974], [9.87, 6.448, 21.779], [8.122, 6.408, 23.734], [9.825, 5.389, 18.054], [6.338, 1.489, 19.66], [6.368, 1.199, 21.77], [4.621, 8.846, 23.782], [6.371, 7.7, 23.361], [2.264, 3.302, 14.419], [9.806, 2.851, 18.103], [9.87, 7.705, 23.358], [4.846, 5.352, 20.026], [8.254, 7.765, 19.645], [6.368, 2.451, 23.354], [8.122, 5.038, 22.261], [4.62, 6.406, 23.738], [9.055, 8.538, 14.147], [4.544, 0.049, 19.892], [2.855, 4.695, 15.603], [8.166, 4.531, 16.29], [2.926, 0.601, 17.833], [0.838, 9.501, 12.255], [4.14, 3.355, 16.352], [8.099, 2.532, 19.888], [8.159, 7.507, 12.42], [9.935, 4.912, 16.128], [3.532, 7.248, 16.319], [3.672, 5.692, 17.248], [2.315, 6.382, 15.194], [8.25, 8.235, 16.659], [2.713, 8.611, 11.859], [9.688, 10.447, 18.156], [5.408, 9.793, 13.979], [8.736, 5.508, 13.307], [9.327, 3.931, 13.047], [6.477, 5.57, 17.961], [2.812, 3.3, 18.531], [4.713, 5.706, 14.72], [0.992, 2.489, 20.005], [6.843, 6.447, 15.93]]}, "structure_after_r2SCAN": {"cell_angstrom": [10.5, 10.5, 29.0], "elements": "O Si O Si O O O O O O Si O Si O O O O Si O Si O O O Si O O Si O O O O Si Si Si O O Si O Si O O O O O O O Si Si Si O Si O Si Si O Si O O O O Si O Si Si O O O O O O Si O O Hf O O O O O O O Hf O O Hf O O Hf Hf Hf Hf O O O O O Hf O O O O O Hf O Hf Hf Hf O Hf O Hf Hf O O O Hf O Hf Hf O O O O Hf O O O O O O Hf O O Hf O O Hf O O Hf Hf O O O Ti O O O O O Tb Ti Ti O O O Tb O Tb O Ti O O O O Tb", "tags": "1000110001011011010110111001100111110001110011100010011110000100000001001121121222111222111222112121122121211221121121122122122221122211211222111111111111111111111111", "positions_angstrom": [[1.323, 3.426, 9.962], [8.499, 0.38, 6.435], [6.005, 5.307, 8.027], [9.253, 5.872, 6.97], [5.415, 1.83, 11.747], [6.764, 3.379, 10.009], [2.183, 1.842, 8.215], [8.112, 10.235, 7.878], [0.698, 2.908, 6.295], [6.661, 8.632, 8.841], [9.8, 2.844, 7.142], [7.535, 6.565, 10.421], [0.995, 1.98, 9.302], [5.594, 0.103, 7.408], [2.793, 2.342, 11.842], [6.995, 9.559, 12.306], [1.512, 9.627, 7.884], [4.841, 6.788, 13.562], [10.091, 1.973, 8.478], [7.924, 7.655, 9.316], [2.772, 4.896, 11.705], [7.318, 10.379, 5.423], [6.901, 0.485, 10.049], [4.337, 5.072, 11.313], [6.354, 7.355, 13.769], [7.854, 5.862, 6.137], [1.434, 7.113, 6.12], [0.319, 8.796, 16.194], [2.798, 8.3, 9.822], [1.994, 0.681, 5.855], [9.397, 4.352, 7.508], [9.545, 8.08, 15.551], [0.862, 2.223, 14.441], [1.807, 3.615, 11.483], [9.803, 6.425, 15.532], [4.512, 6.594, 11.939], [5.011, 2.874, 6.22], [5.503, 6.865, 5.919], [4.252, 7.87, 5.927], [9.104, 0.532, 11.603], [3.888, 10.281, 12.108], [0.926, 0.892, 10.484], [9.069, 6.907, 8.233], [4.816, 9.271, 5.211], [8.644, 8.816, 10.391], [5.511, 4.326, 12.158], [6.417, 3.089, 11.578], [2.5, 8.381, 8.276], [2.096, 2.129, 6.611], [8.59, 2.023, 6.412], [0.2, 0.366, 11.856], [5.71, 4.23, 5.638], [5.738, 3.947, 8.903], [3.979, 1.385, 12.358], [7.79, 2.904, 12.383], [7.879, 10.131, 11.082], [0.414, 3.95, 12.239], [1.685, 7.072, 7.74], [0.053, 6.23, 6.002], [9.991, 10.393, 6.129], [1.025, 9.971, 6.354], [4.464, 4.512, 9.8], [6.66, 10.376, 8.59], [6.28, 5.552, 6.426], [3.852, 8.416, 7.394], [5.303, 1.534, 5.338], [3.381, 3.003, 6.186], [5.571, 2.79, 7.764], [1.128, 8.597, 5.525], [0.478, 1.408, 13.1], [5.718, 0.02, 5.785], [2.946, 6.941, 5.435], [0.885, 5.103, 20.061], [7.875, 9.185, 18.378], [6.296, 8.995, 21.9], [5.87, 8.194, 18.823], [4.181, 1.341, 13.975], [6.294, 3.748, 21.901], [1.187, 4.254, 16.555], [8.046, 3.422, 23.712], [8.046, 8.673, 23.713], [4.544, 4.862, 22.195], [10.042, 3.221, 14.699], [1.138, -0.143, 19.869], [9.73, 1.19, 19.58], [9.795, 8.996, 21.896], [1.052, 0.98, 23.66], [8.044, 10.111, 22.186], [0.882, 3.806, 18.589], [2.804, 1.391, 19.647], [7.986, 3.829, 18.342], [9.798, 1.022, 21.705], [4.546, 0.98, 23.659], [2.792, 3.749, 21.902], [2.877, 8.352, 17.485], [0.487, 7.816, 18.912], [4.546, 10.11, 22.187], [1.351, 1.208, 15.596], [1.043, 3.42, 23.72], [3.882, 8.088, 13.858], [6.269, 2.81, 18.067], [6.295, 6.272, 21.71], [2.794, 7.526, 23.291], [8.018, 5.081, 20.008], [2.794, 2.273, 23.287], [3.352, 1.444, 15.853], [9.795, 2.276, 23.288], [5.185, 7.845, 16.35], [1.068, 9.386, 17.965], [1.04, 8.673, 23.714], [1.045, 4.86, 22.194], [9.877, 6.446, 19.647], [4.647, -0.096, 15.976], [2.797, 1.026, 21.699], [7.988, -0.15, 20.081], [4.608, 3.975, 18.354], [4.541, 3.42, 23.715], [6.361, 6.462, 19.644], [4.622, 9.5, 17.84], [9.798, 3.745, 21.9], [8.038, 0.983, 23.657], [4.591, 2.442, 19.857], [1.051, 6.232, 23.663], [1.044, 10.112, 22.186], [6.444, 0.064, 17.951], [2.8, 6.276, 21.707], [2.793, 9.0, 21.905], [9.794, 6.272, 21.71], [8.047, 6.232, 23.665], [9.746, 5.221, 17.994], [6.265, 1.318, 19.594], [6.293, 1.022, 21.701], [4.546, 8.67, 23.713], [6.296, 7.524, 23.292], [2.18, 3.22, 14.358], [9.734, 2.682, 18.037], [9.795, 7.528, 23.289], [4.777, 5.189, 19.962], [8.194, 7.583, 19.54], [6.293, 2.275, 23.285], [8.047, 4.862, 22.192], [4.545, 6.229, 23.669], [9.081, 8.434, 14.085], [4.48, -0.114, 19.83], [2.786, 4.565, 15.569], [8.099, 4.36, 16.231], [2.859, 0.447, 17.776], [0.758, 9.416, 12.181], [4.072, 3.228, 16.296], [8.026, 2.364, 19.82], [8.121, 7.435, 12.383], [9.86, 4.765, 16.079], [3.494, 7.109, 16.266], [3.6, 5.555, 17.198], [2.29, 6.245, 15.114], [8.202, 8.119, 16.58], [2.642, 8.51, 11.871], [9.631, 10.27, 18.105], [5.374, 9.742, 13.927], [8.642, 5.391, 13.285], [9.258, 3.824, 13.01], [6.411, 5.41, 17.897], [2.741, 3.138, 18.467], [4.73, 5.635, 14.691], [0.922, 2.313, 19.934], [6.82, 6.3, 15.863]]}, "notes_on_the_results": {"known_limit": "Where our DFT code holds a lanthanide's 4f shell in the core, it uses pslibrary's PAW files with an added f projector. That projector was set by agreement with VASP, so a repeat in VASP isn't wholly independent. "}, "run_times": ["melt and quench of 2 cells with the learned potential PET-MAD, 64 runs (166 atoms): 2,041 to 7,983 s each on 4 vCPUs (AMD EPYC, Intel Xeon).", "r²SCAN relaxation in our DFT code, 128 runs (166 atoms): 125 to 1,268 s each on 16 vCPUs (AMD EPYC, Intel Xeon).", "HSE06 single point in our DFT code, 4 runs (166 atoms): 578 to 921 s each on 16 vCPUs (AMD EPYC, Intel Xeon)."]}